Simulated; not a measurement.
{"formula": "YZr2Sn", "space_group": "Cmcm", "property": "orbital make-up of the electronic states", "method": {"name": "r²SCAN, with Löwdin's projections of the states", "program": "our DFT code", "known_error": "In our tests on 61 crystals, our DFT code and VASP agreed within 0.05 eV on a centre and 1 point on a share nine times in ten, but another choice of orbitals often changes a share by 10 to 60% of itself, and typically moves a centre by 0.1 eV, or by 0.3 for an early metal's d and 0.7 for a metal's p."}, "notes": ["Our DFT code projects the states on free atoms' orbitals, made orthogonal by Löwdin's method, and our own script averages over energy, so counts and shares are approximate.", "A shell's centre is the mean energy of the middle 80% of its filled states, over all its element's atoms, and its marks are the means around their 10% and 90% points. Its count includes its share of the bonds, so a formally empty shell has one too.", "Energies are from the Fermi level, and states are counted down to −17 eV. A shell may have gaps between its marks, so its centre is a mean and needn't be a level. Weight in a distant band can pull a mark far out, and the centre too.", "Densities of states are of both spins, and are converged to about 5%, except beside narrow peaks and in dips. Those at the Fermi level are averaged over about 0.1 eV, so beside a steep edge they take in its tail.", "The rest of the states lies in shells that aren't named, such as most elements' outer s, or in no orbital, as between the atoms. Most metals' empty p shells aren't projected on, so their neighbours' counts and shares take in part of that weight.", "The d shell of Y is wide enough to take in part of the neighbours' states, so its weight in the filled states and at the Fermi level can be too high.", "These states are calculated without spin–orbit coupling, which would split Sn 5p."], "structure": {"cell": {"a": 4.386, "b": 21.362, "c": 4.396}, "sites": [["Y", "4c", 0, 0.1902, 0.25], ["Zr", "4c", 0, 0.5526, 0.25], ["Zr", "4c", 0, 0.9457, 0.25], ["Sn", "4c", 0, 0.3396, 0.25]], "relaxed_in": "r²SCAN", "starting_structure": "a calculated one from the Alexandria database"}, "values": {"filled_shells": {"Y 4d": {"electrons_per_atom": 1.9, "centre_eV": -1.81, "lower_mark_eV": -5.7, "upper_mark_eV": -0.4}, "Zr 4d": {"electrons_per_atom": 3.1, "centre_eV": -1.34, "lower_mark_eV": -2.9, "upper_mark_eV": -0.4}, "Sn 5s": {"electrons_per_atom": 1.4, "centre_eV": -7.59, "lower_mark_eV": -8.1, "upper_mark_eV": -5.7}, "Sn 5p": {"electrons_per_atom": 3.3, "centre_eV": -2.16, "lower_mark_eV": -3.6, "upper_mark_eV": -0.8}}, "states_at_the_fermi_level_per_eV_per_atom": 0.48, "mean_states_per_eV_per_atom_in_ranges_from_the_fermi_level": {"−1.5 to 0 eV": 1.03, "−0.3 to 0 eV": 0.42, "0 to 0.3 eV": 0.88, "0 to 1.5 eV": 0.81}, "shares_at_the_fermi_level_percent": {"Zr 4d": 52, "Y 4d": 37, "Sn 5p": 3, "the rest": 7}, "states_at_the_fermi_level_per_eV_per_atom_of_its_element": {"Y 4d": 0.71, "Zr 4d": 0.5, "Sn 5s": 0.005, "Sn 5p": 0.065}}, "ground_state": {"method": "r²SCAN", "program": "our DFT code", "energy_above_hull_meV_per_atom": 0, "magnetic_order": "none"}, "notes_on_the_results": {"notes": ["Within 1.5 eV of the Fermi level the density of states, per eV and atom and averaged over about 0.1 eV, is highest (1.44) at −1.10 eV. It stays above half of that from −2.08 to −0.28 eV, which reaches beyond those 1.5 eV. Within 1.5 eV of the Fermi level it is lowest (0.40) at −0.10 eV."]}, "run_times": {"this_property": ["Our DFT code, r²SCAN single point with density of states (8 atoms, 8×8×8 k-mesh, 15×15×15 k-mesh for the density of states): 45 s on 16 vCPUs (AMD EPYC)."]}}